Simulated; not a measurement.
{"formula": "NaLi2VS4", "space_group": "I-42m", "property": "spin–orbit splittings at the band edges", "method": {"name": "r²SCAN with spin–orbit coupling", "program": "dft", "known_error": "In our tests on 11 semiconductors with no atom heavier than tellurium, r²SCAN's split-off energies were typically 5% under the measured ones (in Carrier and Wei, arXiv:cond-mat/0403409), while its gaps are usually too narrow, and its spin splittings have had only one test against measurement (Sakano et al., arXiv:1205.3005)."}, "notes": ["The bands, and so the gap, were made self-consistent with spin–orbit coupling, with no atom moved.", "Coordinates of k are in the reciprocal axes of the conventional cell.", "The remaining notes are on the crystal's structure and ground state.", "The gap in r²SCAN is typically 20 to 30% too narrow, by our tests."], "values": {"r²SCAN_gap_without_the_coupling_eV": 1.68, "r²SCAN_gap_with_the_coupling_eV": 1.68, "valence_top_at": "zone-boundary point k = (0.5, 0.5, 0)", "conduction_bottom_at": "zone-boundary point k = (0, 0, 1)", "valence_spin_splitting_meV": 0, "valence_spin_splitting_coefficient_α_eV_Å": "under 0.05", "conduction_spin_splitting_meV": 0, "conduction_spin_splitting_coefficient_α_eV_Å": "under 0.05"}, "structure": {"cell": {"a": 6.065, "c": 9.504}, "sites": [["Na", "2a", 0, 0, 0], ["Li", "4d", 0, 0.5, 0.25], ["V", "2b", 0, 0, 0.5], ["S", "8i", 0.2055, 0.2055, 0.3703]], "relaxed_in": "r²SCAN", "starting_structure": "a calculated one from the Alexandria database"}, "ground_state": {"method": "r²SCAN", "program": "dft", "energy_above_hull_meV_per_atom": 21, "magnetic_order": "none"}, "notes_on_the_results": {"notes": ["Without the coupling, neither edge is a threefold level that lies clear of the other bands, so no split-off energy is given.", "Spins at the valence edge: the band's two branches lie within 1 meV of each other. Near the zone-boundary point k = (0.5, 0.5, 0) they have no splitting that is linear in k, or one with a coefficient under 0.05 eV Å. The fit gives about 0.016, which is too small to be resolved here.", "Spins at the conduction edge: the band's two branches lie within 1 meV of each other. Near the zone-boundary point k = (0, 0, 1) they have no splitting that is linear in k, or one with a coefficient under 0.05 eV Å."]}, "run_times": {"this_property": ["r²SCAN+SOC single point with band energies (8 atoms, 75 k-points, with a search for the band edges over many further k-points): 22 s on 16 vCPUs (Intel Xeon)."]}}